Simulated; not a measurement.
{"material": "β-Al₁.₂₅In₀.₅Ga₀.₂₅O₃/β-Al₁.₅In₀.₂₅Ga₀.₂₅O₃ on β-Al₁.₅In₀.₂₅Ga₀.₂₅O₃(010)", "family": "junctions of β-Ga₂O₃'s alloys", "design": {"substrate": "beta-Al1.5In0.25Ga0.25O3", "face": "010", "first": "beta-Al1.25In0.5Ga0.25O3", "second": "beta-Al1.5In0.25Ga0.25O3"}, "junction": "β-Al₁.₂₅In₀.₅Ga₀.₂₅O₃/β-Al₁.₅In₀.₂₅Ga₀.₂₅O₃ on β-Al₁.₅In₀.₂₅Ga₀.₂₅O₃(010)", "structure": "β-gallia", "substrate": "β-Al₁.₅In₀.₂₅Ga₀.₂₅O₃", "face": "(010)", "method": {"program": "dft", "version": "0.2.0 for most permittivities and relaxations of superlattices", "settings": "PAW at 520 eV. Each layer is relaxed in r²SCAN as a strained bulk crystal. Its band edges are those of a dielectric-dependent hybrid, which is PBE0 with its share of exact exchange set once to the inverse of the layer's electronic permittivity in r²SCAN. r²SCAN adds the shifts from a finer k-mesh and from spin–orbit coupling. The potentials at the atoms of an r²SCAN superlattice line up the two layers, whose middles are held while the interfaces relax, and the barriers are the mean of its two interfaces'."}, "check_against_measurements": {"summary": "The barrier for electrons was compared with 10 measured junctions of β-(Al,Ga)₂O₃ on β-Ga₂O₃ (Bhuiyan et al., 2020, 2021 and 2023; Wakabayashi et al., 2018), each a valence offset from photoemission plus measured gaps, with up to 52% Al, which was rounded to eighths. Its mean error was 0.07 eV in a value and 0.12 eV in a change between two junctions, but nine of the ten come from one laboratory and are uncertain by 0.15 to 0.2 eV, and four are on (100), which isn't offered here since its calculated value depends by up to 0.2 eV on where the alloy's cell is cut. The barrier for holes, on which the type of alignment rests, failed its check, and the face's effect, alloys with In or more Al, other substrates and the gaps are unchecked.", "properties": {"barrier for electrons": {"bar": "met", "least_change_taken_as_resolved": "0.2 eV"}}, "failed": {"barrier for holes": "an error in a change of 0.133 eV, against a bar of 0.06 and 0.125 for predicting no change"}}, "warnings": "An alloy is one small ordered cell, the interfaces are undoped, and the atoms don't vibrate. Whether a layer could be grown, or would relax its strain, separate or take another structure, is untested.", "definitions": "The barrier for electrons is the second layer's conduction edge less the first's, and that for holes is the first's valence edge less the second's. Of the four methods, the last is the result, and the only one that the check against measurements speaks of. The substrate only sets the lattice in the plane. Strain is positive under tension, against a lattice that in an alloy is interpolated linearly between calculated ones.", "barriers_from_the_first_layer_into_the_second_eV": {"r²SCAN": {"electrons": 0.613, "holes": -0.092}, "HSE06": {"electrons": 0.617, "holes": -0.073}, "dielectric-dependent hybrid": {"electrons": 0.67, "holes": 0.013}, "that hybrid with spin–orbit coupling": {"electrons": 0.67, "holes": 0.012}}, "calculated_alignment": "between straddling and staggered, as one barrier is under 0.1 eV", "layers": [{"material": "β-Al₁.₂₅In₀.₅Ga₀.₂₅O₃", "is_an_ordered_model_of_an_alloy": true, "strains_along_the_cell_vectors_in_the_plane_percent": [-1.33, -1.93], "principal_strains_in_the_plane_percent": [-2.28, -1.18], "strain_along_the_growth_percent": 1.64, "mean_bonds_A": {"In–O": 2.123, "Al–O": 1.964, "Al–O in tetrahedra": 1.774, "Ga–O in tetrahedra": 1.817}, "electronic_permittivity_r2scan": 3.32, "share_of_exact_exchange": 0.301, "orbitals_of_the_edges_r2scan": {"valence": {"O 2p": 0.968, "Al 3p": 0.019}, "conduction": {"O 2s": 0.277, "O 2p": 0.117, "In 5s": 0.242, "In 5p": 0.023, "Al 3s": 0.176, "Al 3p": 0.011, "Ga 4s": 0.151}}, "gap_eV": {"r²SCAN": 3.368, "HSE06": 4.434, "dielectric-dependent hybrid": 5.674, "that hybrid with spin–orbit coupling": 5.675}, "structure_before_relaxing_A": {"symbols": ["O", "O", "O", "O", "O", "O", "O", "O", "O", "O", "O", "O", "In", "In", "Al", "Al", "Al", "Al", "Al", "Ga"], "cell": [[5.719, 0.0, 0.0], [-2.825538, 11.7665, 0.0], [0.0, 0.0, 3.084188]], "positions": [[0.162876, 1.941473, 0.0], [2.730979, 2.035605, 0.0], [0.068316, 5.836184, 0.0], [2.825146, 5.930316, 0.0], [0.162483, 9.730896, 0.0], [2.730585, 9.825028, 0.0], [4.237915, 0.047066, 1.542094], [1.575252, 3.847646, 1.542094], [4.143355, 3.941778, 1.542094], [-1.249893, 7.824723, 1.542094], [1.31821, 7.918855, 1.542094], [-1.344453, 11.719434, 1.542094], [2.962551, 4.00061, 0.0], [-0.069089, 7.76589, 0.0], [1.34368, 1.88264, 1.542094], [1.549782, 9.88386, 1.542094], [4.292307, 1.058985, 0.0], [-1.398845, 10.707515, 0.0], [0.013924, 4.824265, 1.542094], [2.879537, 6.942235, 1.542094]]}, "structure_after_relaxing_A": {"symbols": ["O", "O", "O", "O", "O", "O", "O", "O", "O", "O", "O", "O", "In", "In", "Al", "Al", "Al", "Al", "Al", "Ga"], "cell": [[5.719, 0.0, 0.0], [-2.825538, 11.7665, 0.0], [0.0, 0.0, 3.102163]], "positions": [[0.147646, 1.739638, -0.0], [2.680462, 1.799745, -0.0], [0.094735, 5.638824, -0.0], [2.795741, 6.047206, -0.0], [0.209341, 9.968471, -0.0], [2.731788, 10.031334, -0.0], [4.262064, 0.116289, 1.551081], [1.418034, 3.646813, 1.551081], [4.27537, 3.876047, 1.551081], [-1.338091, 7.973207, 1.551081], [1.44368, 8.144748, 1.551081], [-1.378948, 11.65731, 1.551081], [2.915843, 3.922433, -0.0], [0.003067, 7.806346, -0.0], [1.264807, 1.709802, 1.551081], [1.605361, 10.068204, 1.551081], [4.274232, 0.967783, -0.0], [-1.387476, 10.790901, -0.0], [0.035914, 4.740448, 1.551081], [2.881045, 7.019456, 1.551081]]}}, {"material": "β-Al₁.₅In₀.₂₅Ga₀.₂₅O₃", "is_an_ordered_model_of_an_alloy": true, "strains_along_the_cell_vectors_in_the_plane_percent": [0.0, 0.0], "principal_strains_in_the_plane_percent": [0.0, 0.0], "strain_along_the_growth_percent": 0.08, "mean_bonds_A": {"In–O": 2.127, "Al–O": 1.948, "Al–O in tetrahedra": 1.778, "Ga–O in tetrahedra": 1.824}, "electronic_permittivity_r2scan": 3.21, "share_of_exact_exchange": 0.312, "orbitals_of_the_edges_r2scan": {"valence": {"O 2p": 0.978, "Al 3p": 0.013}, "conduction": {"O 2s": 0.277, "O 2p": 0.119, "In 5s": 0.218, "Al 3s": 0.197, "Al 3p": 0.02, "Ga 4s": 0.159, "Ga 4p": 0.006}}, "gap_eV": {"r²SCAN": 3.889, "HSE06": 4.978, "dielectric-dependent hybrid": 6.357, "that hybrid with spin–orbit coupling": 6.358}, "structure_before_relaxing_A": {"symbols": ["O", "O", "O", "O", "O", "O", "O", "O", "O", "O", "O", "O", "In", "Al", "Al", "Al", "Al", "Al", "Ga", "Al"], "cell": [[5.719, 0.0, 0.0], [-2.825538, 11.7665, 0.0], [0.0, 0.0, 2.989]], "positions": [[0.162876, 1.941473, 0.0], [2.730979, 2.035605, 0.0], [0.068316, 5.836184, 0.0], [2.825146, 5.930316, 0.0], [0.162483, 9.730896, 0.0], [2.730585, 9.825028, 0.0], [4.237915, 0.047066, 1.4945], [1.575252, 3.847646, 1.4945], [4.143355, 3.941778, 1.4945], [-1.249893, 7.824723, 1.4945], [1.31821, 7.918855, 1.4945], [-1.344453, 11.719434, 1.4945], [2.962551, 4.00061, 0.0], [-0.069089, 7.76589, 0.0], [1.34368, 1.88264, 1.4945], [1.549782, 9.88386, 1.4945], [4.292307, 1.058985, 0.0], [-1.398845, 10.707515, 0.0], [0.013924, 4.824265, 1.4945], [2.879537, 6.942235, 1.4945]]}, "structure_after_relaxing_A": {"symbols": ["O", "O", "O", "O", "O", "O", "O", "O", "O", "O", "O", "O", "In", "Al", "Al", "Al", "Al", "Al", "Ga", "Al"], "cell": [[5.719, 0.0, 0.0], [-2.825538, 11.7665, 0.0], [0.0, 0.0, 2.991377]], "positions": [[0.130026, 1.704424, -0.0], [2.676046, 1.827926, -0.0], [0.146342, 5.991405, 0.0], [2.881606, 6.191232, 0.0], [0.140126, 9.754584, 0.0], [2.70518, 9.880491, 0.0], [4.210912, 0.00256, 1.495688], [1.424695, 3.702192, 1.495688], [4.318171, 3.898916, 1.495688], [-1.184681, 7.866078, 1.495688], [1.354309, 8.023661, 1.495688], [-1.382546, 11.601289, 1.495688], [2.917899, 4.030094, 0.0], [-0.014992, 7.859652, 0.0], [1.282607, 1.700144, 1.495688], [1.525015, 9.928914, 1.495688], [4.250602, 0.947341, -0.0], [-1.425714, 10.669448, -0.0], [0.052796, 4.944843, 1.495688], [2.926214, 7.139809, 1.495688]]}}], "superlattice": {"thicknesses_A": {"β-Al₁.₂₅In₀.₅Ga₀.₂₅O₃": 10.9, "β-Al₁.₅In₀.₂₅Ga₀.₂₅O₃": 10.5}, "atoms_held": [2, 5, 9, 12, 16, 19, 22, 25, 29, 32, 36, 39, 44, 47, 50, 53, 58, 61, 64, 67, 71, 74, 78, 81, 85, 88, 93, 96, 100, 103, 107, 110, 113, 116, 121, 124, 127, 130, 135, 138], "structure_before_relaxing_A": {"symbols": ["O", "O", "O", "O", "O", "O", "O", "O", "O", "O", "O", "O", "O", "O", "O", "O", "O", "O", "O", "O", "O", "O", "O", "O", "O", "O", "O", "O", "O", "O", "O", "O", "O", "O", "O", "O", "O", "O", "O", "O", "O", "O", "In", "In", "In", "In", "In", "In", "In", "Al", "Al", "Al", "Al", "Al", "Al", "Al", "Al", "Al", "Al", "Al", "Al", "Al", "Al", "Al", "Al", "Al", "Ga", "Ga", "Ga", "Ga", "O", "O", "O", "O", "O", "O", "O", "O", "O", "O", "O", "O", "O", "O", "O", "O", "O", "O", "O", "O", "O", "O", "O", "O", "O", "O", "O", "O", "O", "O", "O", "O", "O", "O", "O", "O", "O", "O", "O", "O", "O", "O", "In", "In", "In", "Al", "Al", "Al", "Al", "Al", "Al", "Al", "Al", "Al", "Al", "Al", "Al", "Al", "Al", "Al", "Al", "Al", "Al", "Ga", "Ga", "Ga", "Ga", "Al", "Al", "Al"], "cell": [[5.719, 0.0, 0.0], [-2.825538, 11.7665, 0.0], [0.0, 0.0, 21.32739]], "positions": [[0.147646, 1.739638, 0.0], [0.147646, 1.739638, 3.102163], [0.147646, 1.739638, 6.204326], [0.147646, 1.739638, 9.306489], [2.680462, 1.799745, 3.102163], [2.680462, 1.799745, 6.204326], [2.680462, 1.799745, 9.306489], [0.094735, 5.638824, 0.0], [0.094735, 5.638824, 3.102163], [0.094735, 5.638824, 6.204326], [0.094735, 5.638824, 9.306489], [2.795741, 6.047206, 3.102163], [2.795741, 6.047206, 6.204326], [2.795741, 6.047206, 9.306489], [0.209341, 9.968471, 0.0], [0.209341, 9.968471, 3.102163], [0.209341, 9.968471, 6.204326], [0.209341, 9.968471, 9.306489], [2.731788, 10.031334, 3.102163], [2.731788, 10.031334, 6.204326], [2.731788, 10.031334, 9.306489], [4.262064, 0.116289, 1.551081], [4.262064, 0.116289, 4.653244], [4.262064, 0.116289, 7.755407], [1.418034, 3.646813, 1.551081], [1.418034, 3.646813, 4.653244], [1.418034, 3.646813, 7.755407], [1.418034, 3.646813, 10.85757], [4.27537, 3.876047, 1.551081], [4.27537, 3.876047, 4.653244], [4.27537, 3.876047, 7.755407], [-1.338091, 7.973207, 1.551081], [-1.338091, 7.973207, 4.653244], [-1.338091, 7.973207, 7.755407], [-1.338091, 7.973207, 10.85757], [1.44368, 8.144748, 1.551081], [1.44368, 8.144748, 4.653244], [1.44368, 8.144748, 7.755407], [-1.378948, 11.65731, 1.551081], [-1.378948, 11.65731, 4.653244], [-1.378948, 11.65731, 7.755407], [-1.378948, 11.65731, 10.85757], [2.915843, 3.922433, 0.0], [2.915843, 3.922433, 3.102163], [2.915843, 3.922433, 6.204326], [2.915843, 3.922433, 9.306489], [0.003067, 7.806346, 3.102163], [0.003067, 7.806346, 6.204326], [0.003067, 7.806346, 9.306489], [1.264807, 1.709802, 1.551081], [1.264807, 1.709802, 4.653244], [1.264807, 1.709802, 7.755407], [1.605361, 10.068204, 1.551081], [1.605361, 10.068204, 4.653244], [1.605361, 10.068204, 7.755407], [1.605361, 10.068204, 10.85757], [4.274232, 0.967783, 0.0], [4.274232, 0.967783, 3.102163], [4.274232, 0.967783, 6.204326], [4.274232, 0.967783, 9.306489], [-1.387476, 10.790901, 3.102163], [-1.387476, 10.790901, 6.204326], [-1.387476, 10.790901, 9.306489], [0.035914, 4.740448, 1.551081], [0.035914, 4.740448, 4.653244], [0.035914, 4.740448, 7.755407], [2.881045, 7.019456, 1.551081], [2.881045, 7.019456, 4.653244], [2.881045, 7.019456, 7.755407], [2.881045, 7.019456, 10.85757], [0.130026, 1.704424, 12.353259], [0.130026, 1.704424, 15.344636], [0.130026, 1.704424, 18.336013], [2.676046, 1.827926, 12.353259], [2.676046, 1.827926, 15.344636], [2.676046, 1.827926, 18.336013], [2.676046, 1.827926, 0.0], [0.146342, 5.991405, 12.353259], [0.146342, 5.991405, 15.344636], [0.146342, 5.991405, 18.336013], [2.881606, 6.191232, 12.353259], [2.881606, 6.191232, 15.344636], [2.881606, 6.191232, 18.336013], [2.881606, 6.191232, 0.0], [0.140126, 9.754584, 12.353259], [0.140126, 9.754584, 15.344636], [0.140126, 9.754584, 18.336013], [2.70518, 9.880491, 12.353259], [2.70518, 9.880491, 15.344636], [2.70518, 9.880491, 18.336013], [2.70518, 9.880491, 0.0], [4.210912, 0.00256, 10.85757], [4.210912, 0.00256, 13.848947], [4.210912, 0.00256, 16.840324], [4.210912, 0.00256, 19.831701], [1.424695, 3.702192, 13.848947], [1.424695, 3.702192, 16.840324], [1.424695, 3.702192, 19.831701], [4.318171, 3.898916, 10.85757], [4.318171, 3.898916, 13.848947], [4.318171, 3.898916, 16.840324], [4.318171, 3.898916, 19.831701], [-1.184681, 7.866078, 13.848947], [-1.184681, 7.866078, 16.840324], [-1.184681, 7.866078, 19.831701], [1.354309, 8.023661, 10.85757], [1.354309, 8.023661, 13.848947], [1.354309, 8.023661, 16.840324], [1.354309, 8.023661, 19.831701], [-1.382546, 11.601289, 13.848947], [-1.382546, 11.601289, 16.840324], [-1.382546, 11.601289, 19.831701], [2.917899, 4.030094, 12.353259], [2.917899, 4.030094, 15.344636], [2.917899, 4.030094, 18.336013], [-0.014992, 7.859652, 12.353259], [-0.014992, 7.859652, 15.344636], [-0.014992, 7.859652, 18.336013], [-0.014992, 7.859652, 0.0], [1.282607, 1.700144, 10.85757], [1.282607, 1.700144, 13.848947], [1.282607, 1.700144, 16.840324], [1.282607, 1.700144, 19.831701], [1.525015, 9.928914, 13.848947], [1.525015, 9.928914, 16.840324], [1.525015, 9.928914, 19.831701], [4.250602, 0.947341, 12.353259], [4.250602, 0.947341, 15.344636], [4.250602, 0.947341, 18.336013], [-1.425714, 10.669448, 12.353259], [-1.425714, 10.669448, 15.344636], [-1.425714, 10.669448, 18.336013], [-1.425714, 10.669448, 0.0], [0.052796, 4.944843, 10.85757], [0.052796, 4.944843, 13.848947], [0.052796, 4.944843, 16.840324], [0.052796, 4.944843, 19.831701], [2.926214, 7.139809, 13.848947], [2.926214, 7.139809, 16.840324], [2.926214, 7.139809, 19.831701]]}, "structure_after_relaxing_A": {"symbols": ["O", "O", "O", "O", "O", "O", "O", "O", "O", "O", "O", "O", "O", "O", "O", "O", "O", "O", "O", "O", "O", "O", "O", "O", "O", "O", "O", "O", "O", "O", "O", "O", "O", "O", "O", "O", "O", "O", "O", "O", "O", "O", "In", "In", "In", "In", "In", "In", "In", "Al", "Al", "Al", "Al", "Al", "Al", "Al", "Al", "Al", "Al", "Al", "Al", "Al", "Al", "Al", "Al", "Al", "Ga", "Ga", "Ga", "Ga", "O", "O", "O", "O", "O", "O", "O", "O", "O", "O", "O", "O", "O", "O", "O", "O", "O", "O", "O", "O", "O", "O", "O", "O", "O", "O", "O", "O", "O", "O", "O", "O", "O", "O", "O", "O", "O", "O", "O", "O", "O", "O", "In", "In", "In", "Al", "Al", "Al", "Al", "Al", "Al", "Al", "Al", "Al", "Al", "Al", "Al", "Al", "Al", "Al", "Al", "Al", "Al", "Ga", "Ga", "Ga", "Ga", "Al", "Al", "Al"], "cell": [[5.719, 0.0, 0.0], [-2.825538, 11.7665, 0.0], [0.0, 0.0, 21.32739]], "positions": [[0.140023, 1.726419, 0.041588], [0.151266, 1.723921, 3.09818], [0.147646, 1.739638, 6.204326], [0.146002, 1.721659, 9.294593], [2.687395, 1.822185, 3.083906], [2.680462, 1.799745, 6.204326], [2.678721, 1.805989, 9.293688], [0.139534, 5.933331, 0.16741], [0.133265, 5.678356, 3.159007], [0.094735, 5.638824, 6.204326], [0.135047, 5.71242, 9.166057], [2.85288, 6.12095, 3.040177], [2.795741, 6.047206, 6.204326], [2.864904, 6.106787, 9.364253], [0.143536, 9.794614, -0.013892], [0.20398, 9.952144, 3.094536], [0.209341, 9.968471, 6.204326], [0.199449, 9.952521, 9.310052], [2.735283, 9.987126, 3.095913], [2.731788, 10.031334, 6.204326], [2.730494, 9.970712, 9.300664], [4.240048, 0.067183, 1.561908], [4.262064, 0.116289, 4.653244], [4.260512, 0.099519, 7.751166], [1.411604, 3.70011, 1.563333], [1.418034, 3.646813, 4.653244], [1.42007, 3.639043, 7.74678], [1.449086, 3.660353, 10.82306], [4.313983, 3.955645, 1.576346], [4.27537, 3.876047, 4.653244], [4.27933, 3.855359, 7.74677], [-1.233861, 7.946855, 1.343811], [-1.338091, 7.973207, 4.653244], [-1.349727, 7.999356, 7.759988], [-1.247978, 7.95278, 11.050949], [1.369951, 8.10647, 1.423144], [1.44368, 8.144748, 4.653244], [1.421031, 8.139565, 7.772314], [-1.373672, 11.63655, 1.554032], [-1.378948, 11.65731, 4.653244], [-1.382043, 11.650718, 7.753684], [-1.381056, 11.63119, 10.833536], [2.939157, 3.978342, 0.047159], [2.916367, 3.971917, 3.100873], [2.915843, 3.922433, 6.204326], [2.914739, 3.959299, 9.283477], [-0.028608, 7.80846, 3.044954], [0.003067, 7.806346, 6.204326], [-0.048065, 7.818054, 9.357226], [1.282225, 1.716432, 1.558663], [1.264807, 1.709802, 4.653244], [1.270972, 1.706441, 7.757311], [1.578014, 10.010632, 1.566455], [1.605361, 10.068204, 4.653244], [1.598714, 10.046196, 7.739147], [1.567352, 10.010611, 10.818134], [4.266635, 0.957003, 0.034437], [4.269717, 0.96608, 3.09605], [4.274232, 0.967783, 6.204326], [4.265832, 0.963024, 9.294281], [-1.395519, 10.781836, 3.106704], [-1.387476, 10.790901, 6.204326], [-1.403511, 10.770091, 9.288672], [0.062044, 4.850163, 1.587787], [0.035914, 4.740448, 4.653244], [0.035581, 4.725074, 7.710139], [2.904778, 7.086054, 1.452866], [2.881045, 7.019456, 4.653244], [2.8706, 7.032065, 7.771601], [2.89354, 7.091409, 10.932803], [0.139076, 1.722392, 12.340641], [0.130026, 1.704424, 15.344636], [0.131693, 1.708088, 18.341271], [2.679726, 1.81229, 12.34931], [2.676046, 1.827926, 15.344636], [2.677882, 1.833571, 18.343454], [2.686372, 1.825449, 0.04808], [0.130698, 5.974513, 12.276661], [0.146342, 5.991405, 15.344636], [0.154755, 5.977047, 18.368528], [2.848748, 6.093335, 12.463492], [2.881606, 6.191232, 15.344636], [2.87945, 6.185604, 18.316078], [2.84749, 6.101639, -0.092936], [0.144236, 9.799748, 12.387013], [0.140126, 9.754584, 15.344636], [0.136263, 9.754018, 18.346834], [2.700294, 9.950609, 12.343723], [2.70518, 9.880491, 15.344636], [2.702872, 9.889308, 18.355977], [2.702043, 9.963274, 0.035571], [4.237898, 0.065869, 10.825005], [4.216024, 0.023984, 13.845681], [4.210912, 0.00256, 16.840324], [4.214552, 0.03276, 19.849615], [1.427201, 3.700122, 13.842441], [1.424695, 3.702192, 16.840324], [1.43403, 3.70001, 19.862113], [4.295191, 3.854874, 10.811173], [4.334089, 3.896439, 13.852162], [4.318171, 3.898916, 16.840324], [4.331731, 3.908706, 19.8571], [-1.181525, 7.857184, 13.875191], [-1.184681, 7.866078, 16.840324], [-1.168466, 7.828814, 19.822146], [1.358412, 8.100944, 10.967211], [1.358522, 8.030021, 13.845911], [1.354309, 8.023661, 16.840324], [1.366479, 8.025178, 19.853841], [-1.385627, 11.612689, 13.853604], [-1.382546, 11.601289, 16.840324], [-1.381854, 11.624286, 19.850354], [2.936287, 3.969744, 12.345549], [2.917899, 4.030094, 15.344636], [2.926116, 4.027041, 18.354498], [-6e-05, 7.892148, 12.42336], [-0.014992, 7.859652, 15.344636], [-0.012057, 7.854464, 18.326489], [0.006642, 7.874845, -0.040903], [1.276145, 1.70382, 10.827174], [1.279212, 1.704372, 13.851928], [1.282607, 1.700144, 16.840324], [1.272885, 1.715679, 19.846176], [1.523578, 9.959309, 13.834859], [1.525015, 9.928914, 16.840324], [1.521877, 9.958654, 19.864516], [4.264785, 0.960477, 12.344088], [4.250602, 0.947341, 15.344636], [4.251362, 0.953436, 18.340058], [-1.417518, 10.703515, 12.339096], [-1.425714, 10.669448, 15.344636], [-1.425866, 10.684902, 18.352736], [-1.412267, 10.710628, 0.04136], [0.054076, 4.859467, 10.800636], [0.062802, 4.956628, 13.819414], [0.052796, 4.944843, 16.840324], [0.067848, 4.963308, 19.90927], [2.928245, 7.138482, 13.877914], [2.926214, 7.139809, 16.840324], [2.932772, 7.125881, 19.803347]]}}, "run_times": ["r²SCAN relaxation of a strained layer in the DFT code, 2 runs (20 atoms): 33 to 56 s each on 16 vCPUs (AMD EPYC).", "r²SCAN bands and permittivity of a strained layer in the DFT code, 2 runs (20 atoms): 63 to 148 s each on 16 vCPUs (AMD EPYC, Intel Xeon).", "r²SCAN, HSE06, dielectric-dependent hybrid and spin–orbit levels of a strained layer in the DFT code, 2 runs (20 atoms): 67 to 78 s each on 16 vCPUs (AMD EPYC).", "r²SCAN relaxation of the superlattice (140 atoms): 105 s on 16 vCPUs (AMD EPYC)."]}